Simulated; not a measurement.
{"fragment": "BH2Cl", "formula": "BH2Cl", "face": "W(110)", "about": "Part of a network of reactions for the thermal atomic layer deposition of W on itself. The slab was cut from the crystal at rev-vdW-DF2's lattice (a = 3.172 Å), and is 6.7 Å thick, with its lowest 50% of atoms held. In rev-vdW-DF2's tests of this slab with Cl, CO and an adatom, a finer k-mesh than the energies' moved an energy of adsorption by up to 0.04 eV (2.1%), a wider cell (where the site was the same) by 0.010 eV (0.5%), and more held layers by 0.02 eV (0.8%), where the percentages are of those energies' mean size.", "method": "Plane-wave PAW DFT. rev-vdW-DF2 made the structures and vibrations, from starts that learned potentials proposed, and r²SCAN+rVV10, optB88-vdW and RPBE are single points on those structures. optB88-vdW is close kin to rev-vdW-DF2, so their agreement shows little, and RPBE has no dispersion, so it binds large fragments too weakly. A star marks what is adsorbed. Each fragment is alone in its cell on a clean face, where a film that grows is crowded and rough. Energies are electronic, with no zero-point energy unless they say so. The slab is W64, with its lowest 32 atoms held, in a cell of 1.14 nm² by 22.5 Å, with a dipole correction. Its k-mesh is 3×3 for structures and 3×3 for energies, which are extrapolated from a Gaussian smearing of 0.2 eV. Each energy had a search for lower electronic states. rev-vdW-DF2's also tested for a magnet, and the other methods have spin only where it found one. Free molecules and solids were relaxed in rev-vdW-DF2 too, in cells and meshes of their own, and each method has one cutoff for them and the slab. Atoms count as bonded within 1.22 times the sum of their covalent radii plus 0.1 Å, and hollows of different stacking aren't told apart. Wavenumbers are with the slab held still, so by the reduced mass the stretch of a bond to one of its atoms is too low, by up to about half where that atom is much the lighter.", "search": "The learned potential PET-MAD relaxed 40 starts, which were made by docking it at random sites. It then tried 16 changes to the lowest. Another learned potential relaxed 96 more starts. DFT relaxed 2 of the proposed structures.", "known_errors": ["Against 9 binding energies of H, O and small molecules on Ru, Rh and Ir, derived from measurements, the mean absolute error was 0.33 eV (29% of the mean size) in rev-vdW-DF2, 0.49 (43%) in r²SCAN+rVV10, 0.33 (29%) in optB88-vdW and 0.29 (25%) in RPBE. In rev-vdW-DF2, all of them were too strong. RPBE's error is mostly that of NH₃ and two alkanes, which it binds too weakly or not at all. In rev-vdW-DF2, 7 differences between them of over 0.2 eV (0.61 on average) were 25% off, and 100% had the right sign. So rev-vdW-DF2 missed our pass mark (0.2 eV and 25%, with differences under 50% off and 85% right in sign). Trends between faces are barely tested. No measured case had a halogen, a precursor or a large ligand, or was on Mo or a compound.", "A random 75 early fragments were searched again, about three times as hard and from another seed. In rev-vdW-DF2 that found a state over 0.1 eV lower (3% of a mean formation energy) in 6 of them, by at most 0.8 eV. The larger ones among them had had about 50 to 65 starts on PET-MAD, where later ones have 112."], "first_starts_that_became_something_else_on_PET-MAD": {"BH2* + Cl*": 4, "BHCl* + H*": 1}, "adsorption_energy_eV": {"reaction": "BH2Cl(g) → BH2Cl*", "rev-vdW-DF2": -2.87, "r²SCAN+rVV10": -3.21, "optB88-vdW": -2.7, "RPBE": -2.13, "range": "1.08 eV, 40% of their mean size (0.51 eV without RPBE)", "signs": "agree"}, "formation_energy_eV": {"reaction": "BH3(g) + HCl(g) → BH2Cl* + H2(g)", "rev-vdW-DF2": -3.82, "r²SCAN+rVV10": -4.15, "optB88-vdW": -3.66, "RPBE": -3.01, "range": "1.14 eV, 31% of their mean size (0.49 eV without RPBE)", "signs": "agree"}, "desorption": {"about": "Whole, by detailed balance with an ideal gas, assuming that every collision sticks with no barrier, on 15 sites a nm². It may react sooner. The adsorbate's atoms vibrate harmonically on a rigid slab, with imaginary modes and those under 50 cm⁻¹ raised to that, which understates the entropy of what is loosely bound.", "°C": [200, 300, 400], "rev-vdW-DF2_zero_point_change_on_adsorbing_eV": 0.03, "free_energy_of_adsorption_at_10_Pa_eV": {"rev-vdW-DF2": [-1.58, -1.31, -1.05], "r²SCAN+rVV10": [-1.92, -1.65, -1.39], "optB88-vdW": [-1.41, -1.14, -0.88], "RPBE": [-0.84, -0.57, -0.31]}, "log10_rate_constant_per_s": {"rev-vdW-DF2": [-12.7, -7.5, -3.9], "r²SCAN+rVV10": [-16.3, -10.5, -6.4], "optB88-vdW": [-10.9, -6.0, -2.6], "RPBE": [-4.8, -1.0, 1.7], "range": [11.5, 9.5, 8.1], "range_without_RPBE": [5.4, 4.5, 3.8]}}, "in_rev-vdW-DF2": {"bonded": "B to 3 W; H to 1 W (×2); Cl to 1 W", "bonds_to_the_slab_Å": {"B1–W(s)": [2.28, 2.31, 2.45], "H2–W(s)": [1.98], "H3–W(s)": [1.96], "Cl4–W(s)": [2.55]}, "own_bonds_Å": {"B1–H2": 1.28, "B1–H3": 1.29, "B1–Cl4": 1.89}, "bader_charge_e": -0.78, "bader_charges_e": {"B1": 0.86, "H2": -0.52, "H3": -0.5, "Cl4": -0.61}, "work_function_eV": {"clean": 5.02, "with_it": 4.84}, "d_band_centre_of_the_bonded_atoms_when_clean_eV": 0.0, "largest_move_of_a_slab_atom_Å": 0.08, "wavenumbers_cm-1": "92 139 216 374 431 605 642 839 1118 1250 1883 1967", "poses_and_their_eV_above_it_on_the_structures_mesh": [["B to 3 W; H to 1 W (×2); Cl to 1 W", 0.0], ["B to 3 W; H to 1 W (×2); Cl to 1 W", 0.08]], "structure_Å": "B1 0.00 0.00 1.66; H2 1.10 0.58 1.98; H3 -1.03 0.71 1.96; Cl4 -0.17 -1.62 2.61; W(s) 1.46 0.76 0.04; W(s) -0.39 -1.83 0.08; W(s) -1.37 0.82 0.03"}, "run_times": ["a search for a fragment's poses with the learned potential PET-MAD (68 atoms): 102 s on 16 vCPUs (Intel Xeon).", "relaxations with a learned potential, and not DFT (68 atoms): 8 s on one shared H100.", "rev-vdW-DF2 relaxation of a slab, 3 runs (64 to 68 atoms): 78 to 106 s each on 16 vCPUs (AMD EPYC, Intel Xeon).", "rev-vdW-DF2 single point on a slab, with a search for lower electronic states, 3 runs (64 to 68 atoms): 35 to 337 s each on 16 vCPUs (AMD EPYC).", "r²SCAN+rVV10 single point on a slab, with a search for lower electronic states, 2 runs (64 to 68 atoms): 121 to 196 s each on 16 vCPUs (AMD EPYC, Intel Xeon).", "optB88-vdW single point on a slab, with a search for lower electronic states, 2 runs (64 to 68 atoms): 75 to 137 s each on 16 vCPUs (AMD EPYC, Intel Xeon).", "RPBE single point on a slab, with a search for lower electronic states, 2 runs (64 to 68 atoms): 36 to 62 s each on 16 vCPUs (AMD EPYC, Intel Xeon).", "rev-vdW-DF2 force constants of an adsorbate by finite differences in the DFT code (68 atoms): 655 s on 16 vCPUs (AMD EPYC)."]}